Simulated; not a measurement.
{"step": "SiClN(CH3)2* → N(CH3)2* + SiCl*", "face": "IrSi(011)", "about": "Part of a network of reactions for the thermal atomic layer deposition of IrSi on itself. The slab was cut from the crystal at rev-vdW-DF2's lattice (a = 5.556, b = 3.295, c = 6.265 Å), and is 7.4 Å thick, with its lowest 50% of atoms held and Si outermost. In rev-vdW-DF2 it had the lowest surface energy, by only 1 to 3%, of 38 endings of 9 low-index faces that aren't polar, each in its smallest cell, at chemical potentials midway between those of the film's equilibria with its two neighbouring solids. In rev-vdW-DF2's tests of this slab with Cl, CO and an adatom, a finer k-mesh than the energies' moved an energy of adsorption by up to 0.03 eV (1.6%), and more held layers by 0.07 eV (4.1%), where the percentages are of those energies' mean size.", "method": "Plane-wave PAW DFT in our DFT code. rev-vdW-DF2 made the structures and vibrations, from starts that learned potentials proposed, and r²SCAN+rVV10, optB88-vdW and RPBE are single points on those structures. optB88-vdW is close kin to rev-vdW-DF2, so their agreement shows little, and RPBE has no dispersion, so it binds large fragments too weakly. A star marks what is adsorbed. Each fragment is alone in its cell on a clean face, where a film that grows is crowded and rough. Energies are electronic, with no zero-point energy unless they say so. The slab is Ir48Si48, with its lowest 48 atoms held, in a cell of 1.57 nm² by 25 Å, with a dipole correction. Its k-mesh is 2×2 shifted for structures and 2×2 shifted for energies, which are extrapolated from a Gaussian smearing of 0.2 eV. Each energy had a search for lower electronic states. rev-vdW-DF2's also tested for a magnet, and the other methods have spin only where it found one. Wavenumbers are with the slab held still, so by the reduced mass the stretch of a bond to one of its atoms is too low, by up to about half where that atom is much the lighter. Reactants and products are each at their lowest found, and apart, from runs that aren't among those timed here. Atoms count as bonded within 1.22 times the sum of their covalent radii plus 0.1 Å, and hollows of different stacking aren't told apart.", "search": "The learned potential PET-MAD began 18 scans and 40 guesses with the bonds half made, and refined the lowest, which it also tried at 24 other places. Another learned potential climbed from 32 copies of the lowest tops. DFT tried 3 of the lowest paths, and a lower one may exist. Moves between sites and conformers are taken to be faster than the step. One calculator jumped between all these structures, which is the likely cause of any warning on its trajectory's energy.", "known_errors": ["Against 15 barriers of small molecules on Ru, Rh, Ir and NiAl, derived from measurements (three are those of functionals that match molecular beams, one of them RPBE), the mean absolute error was 0.41 eV (46% of the mean size) in rev-vdW-DF2, 0.50 (55%) in r²SCAN+rVV10, 0.35 (39%) in optB88-vdW and 0.16 (18%) in RPBE. On average rev-vdW-DF2 put the 7 from the gas 0.56 eV (77%) too low, the 5 splittings on the surface 0.29 eV (31%) too low and the 3 recombinations 0.28 eV (22%) too high. In rev-vdW-DF2, 29 differences between them of over 0.2 eV (0.87 on average) were 58% off, and 86% had the right sign. So rev-vdW-DF2 missed our pass mark (0.2 eV and 25%, with differences under 50% off and 85% right in sign). RPBE met it. Trends between faces are barely tested. No measured case had a halogen, a precursor or a large ligand, or was on Mo or a silicide.", "A random 162 steps were searched again on PET-MAD alone, about three times as hard and from another seed. In rev-vdW-DF2 its top was over 0.1 eV lower (about 14% of a typical barrier) in 24, and that much higher in 11. Only 10 of the lower ones were converged saddles that lead to the products, and those were at most 0.5 eV lower.", "As a test of the program alone, VASP made r²SCAN+rVV10 single points on the same structures for 1099 steps of smaller fragments without spin. Its barriers differed from our DFT code's by a mean 0.004 eV (0.6% of their mean size), and by at most 0.03."], "outcome": "The top is a saddle that was converged on DFT's forces, with a negative curvature along its mode. DFT relaxations from its two sides gave the structures before and after it. Those could stop at 0.05 eV/Å, so either may be a shelf and no true minimum.", "top_above_the_reactants_eV": {"rev-vdW-DF2": 0.74, "r²SCAN+rVV10": 0.81, "optB88-vdW": 0.79, "RPBE": 0.6, "range": "0.21 eV, 29% of their mean size (0.07 eV without RPBE)"}, "reaction_energy_eV": {"rev-vdW-DF2": 0.7, "r²SCAN+rVV10": 0.78, "optB88-vdW": 0.71, "RPBE": 0.32, "range": "0.46 eV, 73% of their mean size (0.08 eV without RPBE)", "signs": "agree"}, "rates": {"about": "By transition-state theory, at kT/h over the highest in free energy of the top and the two sides, with no tunnelling, diffusion or count of equivalent paths. Where two fragments meet, a constant is per site, and is to be multiplied by both coverages. The adsorbate's atoms vibrate harmonically on a rigid slab, with imaginary modes and those under 50 cm⁻¹ raised to that, which understates the entropy of what is loosely bound.", "°C": [200, 300, 400], "forward": {"rev-vdW-DF2_zero_point_change_to_the_top_eV": -0.05, "rev-vdW-DF2_prefactor_over_the_top_at_300_°C_per_s": "2.8e+13", "log10_rate_constant_per_s": {"rev-vdW-DF2": [6.0, 7.4, 8.3], "r²SCAN+rVV10": [5.3, 6.8, 7.8], "optB88-vdW": [5.5, 7.0, 8.0], "RPBE": [7.6, 8.6, 9.4], "range": [2.3, 1.8, 1.6], "range_without_RPBE": [0.7, 0.6, 0.5]}}, "backward": {"rev-vdW-DF2_zero_point_change_to_the_top_eV": 0.01, "rev-vdW-DF2_prefactor_over_the_top_at_300_°C_per_s": "5.2e+11", "log10_rate_constant_per_s": {"rev-vdW-DF2": [11.1, 11.2, 11.3], "r²SCAN+rVV10": [11.2, 11.3, 11.4], "optB88-vdW": [10.7, 10.9, 11.0], "RPBE": [8.6, 9.2, 9.5], "range": [2.6, 2.1, 1.9], "range_without_RPBE": [0.5, 0.4, 0.4]}}}, "in_rev-vdW-DF2": {"apart": {"SiClN(CH3)2*": "N to 1 Si; Si to 2 Ir and 1 Si", "N(CH3)2*": "N to 1 Si", "SiCl*": "Si to 3 Ir and 2 Si"}, "along_the_path": {"before": {"eV_against_the_top_on_the_structures_mesh": -0.39, "parting_N5–Si10_Å": 1.92, "bonded": "N to 1 Si; Si to 2 Ir and 1 Si"}, "top": {"eV_against_the_top_on_the_structures_mesh": 0.0, "parting_N5–Si10_Å": 2.68, "bonded": "N to 1 Si; Si to 3 Ir and 2 Si"}, "after": {"eV_against_the_top_on_the_structures_mesh": -0.23, "parting_N5–Si10_Å": 3.67, "bonded": "N to 1 Si; Si to 3 Ir and 2 Si"}}, "at_the_top": {"bonds_to_the_slab_Å": {"N5–Si(s)": [1.78], "Si10–Ir(s)": [2.3, 2.38, 3.0], "Si10–Si(s)": [2.75, 2.82]}, "own_bonds_Å": {"C1–N5": 1.46, "N5–C6": 1.46, "Si10–Cl11": 2.08}, "bader_charge_e": 0.11, "bader_charges_e": {"C1": 0.33, "N5": -1.39, "C6": 0.33, "Si10": 1.49, "Cl11": -0.72}, "work_function_eV": {"clean": 4.95, "with_it": 4.59}, "d_band_centre_of_the_bonded_atoms_when_clean_eV": -2.12, "largest_move_of_a_slab_atom_Å": 0.28, "wavenumbers_cm-1": "143i 58 74 96 112 114 180 195 206 278 290 303 323 529 565 932 1029 1069 1119 1136 1226 1381 1405 1413 1429 1432 1450 2893 2904 2952 2963 2993 3023", "structure_Å": "C1 0.00 0.00 2.87; H2 -0.58 0.16 3.79; H3 1.01 -0.34 3.14; H4 0.09 0.96 2.34; N5 -0.68 -0.98 2.02; C6 -0.89 -2.23 2.76; H7 -1.43 -2.96 2.13; H8 0.07 -2.69 3.06; H9 -1.49 -2.03 3.66; Si10 -2.87 0.17 1.00; Cl11 -3.57 0.32 2.94; Si(s) -0.48 -0.99 0.25; Si(s) -3.55 0.96 -1.62; Ir(s) -2.90 -1.33 -0.75; Ir(s) -1.36 1.25 -0.49; Ir(s) -5.43 -0.19 -0.52"}}, "run_times": ["a search for a fragment's poses with the learned potential PET-MAD (107 atoms): 640 s on 16 vCPUs (AMD EPYC).", "a search for a step's saddles with the learned potential PET-MAD (107 atoms): 517 s on 16 vCPUs (AMD EPYC).", "rev-vdW-DF2 search for a saddle and its ends in our DFT code, with the learned potential PET-MAD choosing the steps, 2 runs (107 atoms): 427 to 830 s each on 16 vCPUs (AMD EPYC).", "rev-vdW-DF2 relaxation of a slab in our DFT code (96 atoms): 55 s on 16 vCPUs (AMD EPYC).", "rev-vdW-DF2 single point on a slab in our DFT code, with a search for lower electronic states, 3 runs (96 to 107 atoms): 29 to 266 s each on 16 vCPUs (AMD EPYC).", "r²SCAN+rVV10 single point on a slab in our DFT code, with a search for lower electronic states, 2 runs (96 to 107 atoms): 116 to 648 s each on 16 vCPUs (AMD EPYC, Intel Xeon).", "optB88-vdW single point on a slab in our DFT code, with a search for lower electronic states, 2 runs (96 to 107 atoms): 31 to 43 s each on 16 vCPUs (AMD EPYC).", "RPBE single point on a slab in our DFT code, with a search for lower electronic states, 2 runs (96 to 107 atoms): 21 to 36 s each on 16 vCPUs (AMD EPYC).", "searches for saddles and their ends with a learned potential, and not DFT (107 atoms): 13 s on one shared H100.", "rev-vdW-DF2 force constants of an adsorbate by finite differences in our DFT code, 2 runs (107 atoms): 569 to 1,134 s each on 16 vCPUs (AMD EPYC, Intel Xeon)."]}